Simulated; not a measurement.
{"series": "Wet etching by water, with 3 further water molecules: SiF–NHSiH₃, with F or NHSiH₃ on the centre", "what_changes": "the number of NHSiH₃ groups on the centre", "about": "These values are gathered from the members' own records, and the series may have further members that aren't given here. A pair of members is compared in the methods that have both. The methods disagree on it if two put it in opposite orders, each by more than any stated margin, and it's otherwise too close to tell if one is within that margin. Signs are counted likewise. A percentage is null where the mean size is within the margin. Agreement between methods doesn't show that they're right.", "quantities": [{"quantity": "the free-energy barrier at 25 °C, in kJ/mol, as the largest rise from the separate reactants, their complex or an intermediate", "methods_and_checks": ["Each cluster is a free molecule, whose name gives the bond that breaks after a dash, or as atoms 1 and 2 of its SMILES, and one step's rate isn't a film's etch rate. The functionals' values are def2-TZVPD single points by PySCF 2.15.1, in SMD water unless another continuum is named, on B3LYP-D4's structures, which a learned potential proposed, and with B3LYP-D4's vibrations. Any CCSD(T) is Psi4 1.11's DLPNO, with MP2's correction to the basis limit and ωB97M-V's solvation. The separate reactants are the cluster alone, and the etchant with its waters, each at 1 mol/L but for water, which is pure. Every method's barrier is along the path whose top is the lowest found by ωB97M-V, though it may start from a minimum beside that path, and every method's highest free energy is on that same path, which needn't be the lowest by the other methods. These calculations missed their check against measurements. ωB97M-V's barriers are 13 kJ/mol (17%) off on average for molecules in water, and order 49 of 53 clearly different pairs rightly, but its differences are about as far off as the measured ones are large. Against films' etch rates it's 27 kJ/mol (30%) off for Si, Ge and their compounds, and 44 (54%) too low for metals' oxides. It orders only 24 of 35 clear pairs of films rightly, and wrongly makes nitride faster than silica in dilute HF, and Ge slower than Si in H₂O₂."], "members": [{"member": "SiF₃–NHSiH₃", "note": "Associative.", "ωB97M-V": 25.3, "PBE0-D3(BJ)": 29.3, "r²SCAN-D4": 23.8, "LC-ωPBE-D3(BJ)": 29.0, "CCSD(T)": 30.8, "ωB97M-V in C-PCM": 31.2}, {"member": "Si(NHSiH₃)F₂–NHSiH₃", "note": "Associative.", "ωB97M-V": 33.3, "PBE0-D3(BJ)": 37.9, "r²SCAN-D4": 31.0, "LC-ωPBE-D3(BJ)": 37.6, "ωB97M-V in C-PCM": 44.0}, {"member": "Si(NHSiH₃)₂F–NHSiH₃", "note": "Associative.", "ωB97M-V": 68.5, "PBE0-D3(BJ)": 64.3, "r²SCAN-D4": 51.4, "LC-ωPBE-D3(BJ)": 66.9, "CCSD(T)": 80.6, "ωB97M-V in C-PCM": 76.4}], "agreement": {"margin": 4.0, "all methods": {"on_each_member's_sign": {"agree": 3, "disagree": 0}, "on_each_pair's_order": {"agree": 3, "disagree": 0}}, "PBE0-D3(BJ) against ωB97M-V": {"on_each_member's_sign": {"agree": 3, "disagree": 0}, "on_each_pair's_order": {"agree": 3, "disagree": 0}, "mean_difference": 1.47, "mean_absolute_difference_as_percent_of_the_mean_size": 10.1, "mean_absolute_difference_in_changes_between_members_as_percent_of_their_mean_size": 20.4}, "r²SCAN-D4 against ωB97M-V": {"on_each_member's_sign": {"agree": 3, "disagree": 0}, "on_each_pair's_order": {"agree": 3, "disagree": 0}, "mean_difference": -6.97, "mean_absolute_difference_as_percent_of_the_mean_size": 16.4, "mean_absolute_difference_in_changes_between_members_as_percent_of_their_mean_size": 36.1}, "LC-ωPBE-D3(BJ) against ωB97M-V": {"on_each_member's_sign": {"agree": 3, "disagree": 0}, "on_each_pair's_order": {"agree": 3, "disagree": 0}, "mean_difference": 2.13, "mean_absolute_difference_as_percent_of_the_mean_size": 7.6, "mean_absolute_difference_in_changes_between_members_as_percent_of_their_mean_size": 13.7}, "ωB97M-V in C-PCM against ωB97M-V": {"on_each_member's_sign": {"agree": 3, "disagree": 0}, "on_each_pair's_order": {"agree": 3, "disagree": 0}, "mean_difference": 8.17, "mean_absolute_difference_as_percent_of_the_mean_size": 19.3, "mean_absolute_difference_in_changes_between_members_as_percent_of_their_mean_size": 11.1}, "CCSD(T) against ωB97M-V": {"on_each_member's_sign": {"agree": 2, "disagree": 0}, "on_each_pair's_order": {"agree": 1, "disagree": 0}, "mean_difference": 8.8, "mean_absolute_difference_as_percent_of_the_mean_size": 18.8, "mean_absolute_difference_in_changes_between_members_as_percent_of_their_mean_size": 15.3}}}, {"quantity": "the path's highest free energy above the separate reactants at 25 °C, in kJ/mol", "methods_and_checks": ["Each cluster is a free molecule, whose name gives the bond that breaks after a dash, or as atoms 1 and 2 of its SMILES, and one step's rate isn't a film's etch rate. The functionals' values are def2-TZVPD single points by PySCF 2.15.1, in SMD water unless another continuum is named, on B3LYP-D4's structures, which a learned potential proposed, and with B3LYP-D4's vibrations. Any CCSD(T) is Psi4 1.11's DLPNO, with MP2's correction to the basis limit and ωB97M-V's solvation. The separate reactants are the cluster alone, and the etchant with its waters, each at 1 mol/L but for water, which is pure. Every method's barrier is along the path whose top is the lowest found by ωB97M-V, though it may start from a minimum beside that path, and every method's highest free energy is on that same path, which needn't be the lowest by the other methods. These calculations missed their check against measurements. ωB97M-V's barriers are 13 kJ/mol (17%) off on average for molecules in water, and order 49 of 53 clearly different pairs rightly, but its differences are about as far off as the measured ones are large. Against films' etch rates it's 27 kJ/mol (30%) off for Si, Ge and their compounds, and 44 (54%) too low for metals' oxides. It orders only 24 of 35 clear pairs of films rightly, and wrongly makes nitride faster than silica in dilute HF, and Ge slower than Si in H₂O₂."], "members": [{"member": "SiF₃–NHSiH₃", "ωB97M-V": 25.3, "PBE0-D3(BJ)": 29.3, "r²SCAN-D4": 23.8, "LC-ωPBE-D3(BJ)": 29.0, "CCSD(T)": 30.8, "ωB97M-V in C-PCM": 31.2}, {"member": "Si(NHSiH₃)F₂–NHSiH₃", "ωB97M-V": 33.3, "PBE0-D3(BJ)": 37.9, "r²SCAN-D4": 31.0, "LC-ωPBE-D3(BJ)": 37.6, "ωB97M-V in C-PCM": 44.0}, {"member": "Si(NHSiH₃)₂F–NHSiH₃", "ωB97M-V": 68.5, "PBE0-D3(BJ)": 64.3, "r²SCAN-D4": 51.4, "LC-ωPBE-D3(BJ)": 66.9, "CCSD(T)": 80.6, "ωB97M-V in C-PCM": 76.4}], "agreement": {"margin": 4.0, "all methods": {"on_each_member's_sign": {"agree": 3, "disagree": 0}, "on_each_pair's_order": {"agree": 3, "disagree": 0}}, "PBE0-D3(BJ) against ωB97M-V": {"on_each_member's_sign": {"agree": 3, "disagree": 0}, "on_each_pair's_order": {"agree": 3, "disagree": 0}, "mean_difference": 1.47, "mean_absolute_difference_as_percent_of_the_mean_size": 10.1, "mean_absolute_difference_in_changes_between_members_as_percent_of_their_mean_size": 20.4}, "r²SCAN-D4 against ωB97M-V": {"on_each_member's_sign": {"agree": 3, "disagree": 0}, "on_each_pair's_order": {"agree": 3, "disagree": 0}, "mean_difference": -6.97, "mean_absolute_difference_as_percent_of_the_mean_size": 16.4, "mean_absolute_difference_in_changes_between_members_as_percent_of_their_mean_size": 36.1}, "LC-ωPBE-D3(BJ) against ωB97M-V": {"on_each_member's_sign": {"agree": 3, "disagree": 0}, "on_each_pair's_order": {"agree": 3, "disagree": 0}, "mean_difference": 2.13, "mean_absolute_difference_as_percent_of_the_mean_size": 7.6, "mean_absolute_difference_in_changes_between_members_as_percent_of_their_mean_size": 13.7}, "ωB97M-V in C-PCM against ωB97M-V": {"on_each_member's_sign": {"agree": 3, "disagree": 0}, "on_each_pair's_order": {"agree": 3, "disagree": 0}, "mean_difference": 8.17, "mean_absolute_difference_as_percent_of_the_mean_size": 19.3, "mean_absolute_difference_in_changes_between_members_as_percent_of_their_mean_size": 11.1}, "CCSD(T) against ωB97M-V": {"on_each_member's_sign": {"agree": 2, "disagree": 0}, "on_each_pair's_order": {"agree": 1, "disagree": 0}, "mean_difference": 8.8, "mean_absolute_difference_as_percent_of_the_mean_size": 18.8, "mean_absolute_difference_in_changes_between_members_as_percent_of_their_mean_size": 15.3}}}, {"quantity": "the free energy of the whole reaction with the neutral reagent, between separate molecules with no explicit water at 25 °C, in kJ/mol", "methods_and_checks": ["Each cluster is a free molecule, whose name gives the bond that breaks after a dash, or as atoms 1 and 2 of its SMILES, and one step's rate isn't a film's etch rate. The functionals' values are def2-TZVPD single points by PySCF 2.15.1, in SMD water unless another continuum is named, on B3LYP-D4's structures, which a learned potential proposed, and with B3LYP-D4's vibrations. Any CCSD(T) is Psi4 1.11's DLPNO, with MP2's correction to the basis limit and ωB97M-V's solvation. The separate reactants are the cluster alone, and the etchant with its waters, each at 1 mol/L but for water, which is pure.", "Against eight measured equilibria, ωB97M-V's net reactions are 28 kJ/mol (109%) too favourable for the four in which HF replaces a borate's OH, and 6 (47%) off on average for the rest."], "members": [{"member": "SiF₃–NHSiH₃", "ωB97M-V": -30.4, "PBE0-D3(BJ)": -28.5, "r²SCAN-D4": -34.3, "LC-ωPBE-D3(BJ)": -26.5, "CCSD(T)": -30.7, "ωB97M-V in C-PCM": -35.9}, {"member": "Si(NHSiH₃)F₂–NHSiH₃", "ωB97M-V": -32.8, "PBE0-D3(BJ)": -29.5, "r²SCAN-D4": -36.4, "LC-ωPBE-D3(BJ)": -27.0, "CCSD(T)": -32.8, "ωB97M-V in C-PCM": -38.8}, {"member": "Si(NHSiH₃)₂F–NHSiH₃", "ωB97M-V": -34.7, "PBE0-D3(BJ)": -30.3, "r²SCAN-D4": -37.9, "LC-ωPBE-D3(BJ)": -27.7, "CCSD(T)": -34.3, "ωB97M-V in C-PCM": -39.2}], "agreement": {"margin": 4.0, "all methods": {"on_each_member's_sign": {"agree": 3, "disagree": 0}, "on_each_pair's_order": {"agree": 0, "disagree": 0, "too_close_to_tell": 3}}, "PBE0-D3(BJ) against ωB97M-V": {"on_each_member's_sign": {"agree": 3, "disagree": 0}, "on_each_pair's_order": {"agree": 0, "disagree": 0, "too_close_to_tell": 3}, "mean_difference": 3.2, "mean_absolute_difference_as_percent_of_the_mean_size": 9.8, "mean_absolute_difference_in_changes_between_members_as_percent_of_their_mean_size": null}, "r²SCAN-D4 against ωB97M-V": {"on_each_member's_sign": {"agree": 3, "disagree": 0}, "on_each_pair's_order": {"agree": 0, "disagree": 0, "too_close_to_tell": 3}, "mean_difference": -3.57, "mean_absolute_difference_as_percent_of_the_mean_size": 10.9, "mean_absolute_difference_in_changes_between_members_as_percent_of_their_mean_size": null}, "LC-ωPBE-D3(BJ) against ωB97M-V": {"on_each_member's_sign": {"agree": 3, "disagree": 0}, "on_each_pair's_order": {"agree": 0, "disagree": 0, "too_close_to_tell": 3}, "mean_difference": 5.57, "mean_absolute_difference_as_percent_of_the_mean_size": 17.1, "mean_absolute_difference_in_changes_between_members_as_percent_of_their_mean_size": null}, "CCSD(T) against ωB97M-V": {"on_each_member's_sign": {"agree": 3, "disagree": 0}, "on_each_pair's_order": {"agree": 0, "disagree": 0, "too_close_to_tell": 3}, "mean_difference": 0.0333, "mean_absolute_difference_as_percent_of_the_mean_size": 0.7, "mean_absolute_difference_in_changes_between_members_as_percent_of_their_mean_size": null}, "ωB97M-V in C-PCM against ωB97M-V": {"on_each_member's_sign": {"agree": 3, "disagree": 0}, "on_each_pair's_order": {"agree": 0, "disagree": 0, "too_close_to_tell": 3}, "mean_difference": -5.33, "mean_absolute_difference_as_percent_of_the_mean_size": 16.3, "mean_absolute_difference_in_changes_between_members_as_percent_of_their_mean_size": null}}}]}